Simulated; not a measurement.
{"what": "The passage of one Na atom through monolayer h-BN with a single B vacancy, at 2% biaxial tension.", "series": ["Metals through monolayer h-BN with a single B vacancy, at 2% biaxial tension (the metal changes)", "Na through monolayer h-BN with a single B vacancy, under biaxial tension (the strain changes)"], "method": "Plane-wave PAW DFT in our DFT code, with a smooth cutoff about 510 eV, Gaussian smearing of 0.01 eV, a dipole correction and a search for lower electronic states at each minimum and top. Structures, and every value that names no other method, are from r²SCAN+rVV10 on Γ alone, at its own lattice constant. The values of HSE06+rVV10, rev-vdW-DF2, RPBE are single points at those structures, and not their own minima or saddles. HSE06's rVV10 has our DFT code's own fitted damping. RPBE has no dispersion. The periodic cell is neutral, with one guest, and the sheet free-standing, with no substrate, metal film or field. Energies are static, with no zero-point or thermal terms, and with collinear spin and no spin–orbit coupling.", "search": "The learned potential PET-MAD-S 1.6 proposed the structures: it dropped the atom on up to ten spots of each face (or of one, where they're alike) and put it at 16 random places in the sheet, all within 2.3 Å of the defect's middle, and relaxed 13 ways through, of which 1 had its minima relaxed in DFT. The minima and tops given here were then relaxed in r²SCAN+rVV10, with every atom free and the cell fixed, the tops by a climbing elastic band. The atom was also dropped into the widest channel in r²SCAN+rVV10 itself. The path is the lowest over all those hops, which may be joined through copies by symmetry. Hops that looked far lower than the highest weren't climbed. No path was tried on which the atom stays behind in place of one of the sheet's, so a lower route may exist.", "lab_check": "The barriers are unchecked, as we found no measured one for a metal's passage through a known opening. Against related measurements, mostly on supported sheets or bulk crystals, r²SCAN+rVV10 missed two of our marks. Taking a top under the free atom's energy plus 0.3 eV as passable, it gave 4 of 5 reported outcomes (3 of them inferred with DFT's help), but not the only one that was blocked, Au at bilayer silica. For K on graphene it gave a binding 46% (0.46 eV) stronger, and a height just over 7% lower, than those on graphite, against marks of 25% and 7%. It met our marks on 6 bond lengths in graphene's holes (1.2% off on average; 4 are EXAFS fits of N-doped carbon powders) and on adatoms' sites and magnetism (5 of 6 right, but not Co's site).", "known_errors": "The search can miss a lower path or minimum. A second one, with other random starts and twice the effort, moved 5 of 58 random cases' barriers by over 0.1 eV: one down by 0.4 eV (53%), and four up by 8 to 14%. Another learned potential led DFT to a barrier over 0.1 eV lower in 2 of 27 (by 4 to 5%), and to such a deeper minimum in 1 of 28 (by 7% of its binding). Cells about twice as large moved 10 barriers by 0.05 eV on average (1.5% of their mean, but 45% of the smallest), and their binding energies by up to 7%, though the cases that depend most on the k-mesh weren't among them. In 4 cases VASP, on the same structures, differed by up to 0.02 eV in the barrier (at most 8%) and up to 0.13 eV in the binding energy (29% of that one).", "definitions": "A minimum counts if the guest has pulled none of the sheet's atoms from its place and lies within 3.1 Å of the defect's axis, or else only where no other was found. A landing is the lowest such one that an atom dropped from that side relaxed into, which can lie within the sheet, or at which the proposed paths stopped at over 0.5 Å from the middle on that side, if the way from there has the same top. A barrier is the path's top over that landing, so it leaves out the energy to get away again afterwards. The binding energy is the free atom's and the empty sheet's, less that of the deepest minimum that counts, which needn't lie on the path. A height is over the sheet's middle plane, as that lies about the atom. The solid metal is bcc Na.", "empty_sheet": {"cell": "N36B35", "unstrained_lattice_constant_A": 2.499, "faces_are_alike": true, "widest_straight_channel_radius_to_the_nuclei_A": 1.67, "buckling_A": 0.0, "cell_moment_muB": {"r²SCAN+rVV10": 1.0, "HSE06+rVV10": 1.0, "rev-vdW-DF2": 1.0, "RPBE": 1.0}, "highest_filled_and_lowest_empty_level_from_the_upper_vacuum_eV": {"r²SCAN+rVV10": [-6.12, -4.8], "HSE06+rVV10": [-6.67, -4.45]}, "about": "This is the lowest form that was found from starts near the plain cut. One whose atoms have hopped to other sites could be lower.", "largest_move_as_the_opening_relaxed_A": 0.23}, "free_atom_moment_muB": {"r²SCAN+rVV10": 1.0, "HSE06+rVV10": 1.0, "rev-vdW-DF2": 1.0, "RPBE": 1.0}, "outcome": "In r²SCAN+rVV10 the opening holds the atom 3.9 eV more tightly than the perfect sheet does, so getting away costs more than passing.", "energies": {"barrier_from_above_eV": {"r²SCAN+rVV10": 2.89, "HSE06+rVV10": 2.97, "rev-vdW-DF2": 2.84, "RPBE": 2.93}, "binding_energy_eV": {"r²SCAN+rVV10": 4.07, "HSE06+rVV10": 3.97, "rev-vdW-DF2": 4.11, "RPBE": 3.75}, "top_over_the_free_atom_eV": {"r²SCAN+rVV10": -1.18, "HSE06+rVV10": -1.0, "rev-vdW-DF2": -1.27, "RPBE": -0.83}, "deepest_minimum_over_the_solid_metal_eV": {"r²SCAN+rVV10": -2.94}, "top_over_the_solid_metal_eV": {"r²SCAN+rVV10": -0.05}, "deepest_minimum_over_an_adatom_on_the_perfect_sheet_eV": {"r²SCAN+rVV10": -3.93, "HSE06+rVV10": -3.83, "rev-vdW-DF2": -3.96, "RPBE": -3.78}, "top_over_an_adatom_on_the_perfect_sheet_eV": {"r²SCAN+rVV10": -1.04, "HSE06+rVV10": -0.86, "rev-vdW-DF2": -1.12, "RPBE": -0.85}}, "agreement": {"barrier_from_above": "The 4 functionals span 0.13 eV (4% of r²SCAN+rVV10's value), and agree on the sign.", "binding_energy": "The 4 functionals span 0.36 eV (9% of r²SCAN+rVV10's value), and agree on the sign.", "top_over_the_free_atom": "The 4 functionals span 0.44 eV (37% of r²SCAN+rVV10's value), and agree on the sign."}, "rates": {"about": "log₁₀ of the passages a second of an atom at the upper landing, by Arrhenius's law with an assumed, and not calculated, attempt frequency of 10¹³ per second. It leaves out getting away on the far side, and the atom's leaving by easier ways.", "at_100_C": {"r²SCAN+rVV10": -26.0, "HSE06+rVV10": -27.1, "rev-vdW-DF2": -25.4, "RPBE": -26.6, "spread_in_decades": 1.8}, "at_400_C": {"r²SCAN+rVV10": -8.6, "HSE06+rVV10": -9.2, "rev-vdW-DF2": -8.3, "RPBE": -8.9, "spread_in_decades": 1.0}}, "landing_from_above": {"height_A": 1.77, "nearest_neighbours_A": {"N": [2.33, 2.33, 2.33]}, "guest_hirshfeld_moment_muB": 0.01, "guest_bader_charge_e": 0.89, "largest_move_of_a_sheet_atom_A": 0.2, "cell_moment_muB": {"r²SCAN+rVV10": 2.0, "HSE06+rVV10": 2.0, "rev-vdW-DF2": 2.0, "RPBE": 2.0}, "highest_filled_and_lowest_empty_level_from_the_upper_vacuum_eV": {"r²SCAN+rVV10": [-5.39, -3.71], "HSE06+rVV10": [-5.78, -3.41]}}, "top_of_the_path": {"height_A": 0.04, "nearest_neighbours_A": {"N": [1.97, 1.98, 1.98], "B": [2.57, 2.58, 2.63, 2.63]}, "guest_hirshfeld_moment_muB": 0.07, "guest_bader_charge_e": 0.82, "largest_move_of_a_sheet_atom_A": 0.77, "cell_moment_muB": {"r²SCAN+rVV10": 2.0, "HSE06+rVV10": 2.0, "rev-vdW-DF2": 2.0, "RPBE": 2.0}, "highest_filled_and_lowest_empty_level_from_the_upper_vacuum_eV": {"r²SCAN+rVV10": [-5.64, -4.82], "HSE06+rVV10": [-5.87, -4.61]}, "energy_of_bending_the_sheet_alone_eV": 1.03}, "path": {"about": "From above to below, in r²SCAN+rVV10. Energies count from the landing from above, and the images' include the smearing's entropy.", "steps": [{"minimum_eV": 0.0, "height_A": 1.77, "nearest_neighbours_A": {"N": [2.33, 2.33, 2.33]}}, {"hop": "climbed", "top_eV": 2.89, "images_height_A": [1.77, 1.64, 1.02, 0.04, -1.01, -1.6, -1.77], "images_eV": [0.0, 0.16, 1.34, 2.89, 1.3, 0.22, 0.0], "images_cell_moment_muB": [2.0, 2.0, 2.0, 2.0, 2.0, 2.0, 2.0]}, {"minimum_eV": 0.0, "height_A": -1.77, "nearest_neighbours_A": {"N": [2.33, 2.33, 2.33]}}], "crosses_this_far_from_the_axis_A": 0.1}, "structures": {"about": "Cartesian positions in Å, from r²SCAN+rVV10, of the guest and of 24 of the sheet's atoms about its way.", "cell": [[15.296, 0.0, 0.0], [-7.648, 13.247, 0.0], [0.0, 0.0, 14.0]], "empty": ["N 1.46 -0.86 0.00", "B -1.32 2.24 0.00", "N -0.01 1.70 0.00", "N -1.29 3.72 0.00", "B 1.28 -2.26 0.00", "N 2.58 -2.98 0.00", "B 2.58 0.01 0.00", "N 3.86 -0.75 0.00", "B 1.30 2.23 0.00", "N 2.56 1.48 0.00", "B 0.00 4.44 0.00", "N 1.28 3.71 0.00", "B 3.84 -2.22 0.00", "B 3.83 2.21 0.00", "N -3.85 -0.74 0.00", "B -3.83 -2.21 0.00", "N -2.57 -2.96 0.00", "B -2.58 0.03 0.00", "N -1.45 -0.84 0.00", "B -3.84 2.22 0.00", "N -2.57 1.49 0.00", "B 0.00 -4.44 0.00", "B -1.27 -2.25 0.00", "N 0.00 -2.97 0.00"], "landing_from_above": ["Na 0.00 0.00 1.85", "N 1.41 -0.82 0.19", "B -1.29 2.23 0.05", "N 0.00 1.63 0.19", "N -1.28 3.71 0.00", "B 1.29 -2.23 0.05", "N 2.57 -2.97 0.00", "B 2.57 0.00 0.05", "N 3.85 -0.74 0.00", "B 1.29 2.23 0.05", "N 2.56 1.48 0.02", "B 0.00 4.43 -0.01", "N 1.28 3.71 0.00", "B 3.84 -2.21 -0.01", "B 3.83 2.21 -0.01", "N -3.85 -0.74 0.00", "B -3.84 -2.21 -0.01", "N -2.57 -2.97 0.00", "B -2.57 0.00 0.05", "N -1.41 -0.82 0.19", "B -3.83 2.21 -0.01", "N -2.56 1.48 0.02", "B 0.00 -4.42 -0.01", "B -1.29 -2.23 0.05", "N 0.00 -2.96 0.02"], "top_of_the_path": ["Na 0.10 -0.06 0.11", "N 1.64 -0.95 -0.74", "B -1.30 2.30 0.33", "N 0.02 1.85 0.60", "N -1.30 3.75 0.10", "B 1.35 -2.28 -0.28", "N 2.60 -3.00 -0.10", "B 2.65 -0.03 -0.28", "N 3.90 -0.76 -0.10", "B 1.29 2.29 0.15", "N 2.54 1.46 -0.07", "B 0.00 4.45 0.03", "N 1.29 3.75 -0.01", "B 3.87 -2.23 -0.09", "B 3.82 2.20 -0.05", "N -3.90 -0.75 0.10", "B -3.86 -2.22 0.03", "N -2.60 -2.99 -0.01", "B -2.64 -0.02 0.33", "N -1.60 -0.94 0.60", "B -3.83 2.21 0.13", "N -2.56 1.48 0.27", "B 0.00 -4.41 -0.05", "B -1.34 -2.26 0.15", "N 0.01 -2.92 -0.07"]}, "run_times": ["relaxation with r²SCAN+rVV10 in our DFT code (2 atoms): 4 s on 8 vCPUs (AMD EPYC).", "starting structures, relaxed by the learned potential PET-MAD-S 1.6 (71 atoms): 70 s on 4 vCPUs (AMD EPYC).", "r²SCAN+rVV10 relaxations in our DFT code, with searches for lower electronic states, 17 runs (71 to 72 atoms): 91 to 579 s each on 16 vCPUs (AMD EPYC, Intel Xeon).", "a search for resting places and paths, by the learned potential PET-MAD-S 1.6 (72 atoms): 471 s on 8 vCPUs (AMD EPYC).", "r²SCAN+rVV10 climbing elastic band in our DFT code, with a search for lower electronic states at its top (72 atoms): 494 s on 16 vCPUs (Intel Xeon).", "single points in our DFT code, with searches for lower electronic states, by r²SCAN+rVV10, rev-vdW-DF2, RPBE, 4 runs (1 to 72 atoms): 56 to 877 s each on 16 vCPUs (AMD EPYC, Intel Xeon).", "HSE06+rVV10 single point in our DFT code, started from r²SCAN+rVV10's, with searches for lower electronic states, 2 runs (72 atoms): 25 to 38 s each on one H100.", "single points in our DFT code, with searches for lower electronic states, by r²SCAN+rVV10 (71 atoms): 87 s on 16 vCPUs (Intel Xeon).", "HSE06+rVV10 single point in our DFT code, started from r²SCAN+rVV10's, with searches for lower electronic states, 2 runs (1 to 71 atoms): 15 to 20 s each on one H200.", "r²SCAN+rVV10 relaxation of the solid metal in our DFT code (1 atoms): 18 s on 8 vCPUs (AMD EPYC)."]}